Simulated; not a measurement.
{"step": "Si2Cl6* → 2 SiCl3*", "covered_by": "Si*, 12 in the cell, or 7.6 a nm²", "face": "IrSi(011)", "about": "Part of a network of reactions for the thermal atomic layer deposition of IrSi on itself. The slab was cut from the crystal at rev-vdW-DF2's lattice (a = 5.556, b = 3.295, c = 6.265 Å), and is 7.4 Å thick, with its lowest 50% of atoms held and Si outermost. In rev-vdW-DF2 it had the lowest surface energy, by only 1 to 3%, of 38 endings of 9 low-index faces that aren't polar, each in its smallest cell, at chemical potentials midway between those of the film's equilibria with its two neighbouring solids. In rev-vdW-DF2's tests of this slab with Cl, CO and an adatom, a finer k-mesh than the energies' moved an energy of adsorption by up to 0.03 eV (1.6%), and more held layers by 0.07 eV (4.1%), where the percentages are of those energies' mean size.", "method": "Plane-wave PAW DFT in our DFT code. rev-vdW-DF2 made the structures and vibrations, from starts that learned potentials proposed, and r²SCAN+rVV10, optB88-vdW and RPBE are single points on those structures. optB88-vdW is close kin to rev-vdW-DF2, so their agreement shows little. RPBE has no dispersion, so it binds large fragments too weakly, to the slab and to each other. A star marks what is adsorbed. Energies are electronic, with no zero-point energy unless they say so. PET-MAD ran with D3 dispersion. The slab is Ir48Si48, with its lowest 48 atoms held, in a cell of 1.57 nm² by 27.5 Å, with a dipole correction. Its k-mesh is 2×2 shifted for structures and 2×2 shifted for energies, which are extrapolated from a Gaussian smearing of 0.2 eV. Each energy had a search for lower electronic states. rev-vdW-DF2's also tested for a magnet, and the other methods have spin only where it found one. In a bond or a structure the slab's atoms are marked (s) and the layer's (l), and z is from the slab's highest atom under the layer alone. Atoms count as bonded within 1.22 times the sum of their covalent radii plus 0.1 Å, and hollows of different stacking aren't told apart. Wavenumbers are with the slab held still, so by the reduced mass the stretch of a bond to one of its atoms is too low, by up to about half where that atom is much the lighter. The layer is held still too, so the stretch of a heavy atom's bond to one of its light atoms can be several times too low. The layer serves as the surface. Its atoms stay near their places in the lowest arrangement found in which all touch the slab, and none of the slab's moves by over about 1.8 Å. Each energy is taken against that layer alone. Whatever the equation names is added to the whole layer. Whether such a layer would form, or last at a process's temperature, isn't tested here. Each reactant and product is at its lowest found, in a cell of its own with the whole layer. But Si2Cl6* was sought by landing the free molecule, so a lower form may lie behind a barrier. A path may pass through such a form, and the values still count from the given one.", "the_layer_alone_in_rev-vdW-DF2": {"copies_by_their_bonds": {"Si to 2 Ir and 1 Si": 8, "Si to 2 Ir": 4}, "contacts_of_bonding_length_between_copies": {"Si–Si": 12}}, "search": "The learned potential PET-MAD began 36 scans and 80 guesses with the bonds half made, and refined the lowest. DFT tried 2 of its lowest paths, and a lower one may exist. Moves between sites are taken to be faster than the step.", "known_errors": ["Against 15 barriers of small molecules on Ru, Rh, Ir and NiAl, derived from measurements (three are those of functionals that match molecular beams, one of them RPBE), the mean absolute error was 0.41 eV (46% of the mean size) in rev-vdW-DF2, 0.50 (55%) in r²SCAN+rVV10, 0.35 (39%) in optB88-vdW and 0.16 (18%) in RPBE. On average rev-vdW-DF2 put the 7 from the gas 0.56 eV (77%) too low, the 5 splittings on the surface 0.29 eV (31%) too low and the 3 recombinations 0.28 eV (22%) too high. In rev-vdW-DF2, 29 differences between them of over 0.2 eV (0.87 on average) were 58% off, and 86% had the right sign. So rev-vdW-DF2 missed our pass mark (0.2 eV and 25%, with differences under 50% off and 85% right in sign). RPBE met it. Trends between faces are barely tested. No measured case had a halogen, a precursor or a large ligand, or was on Mo or a silicide.", "That check is of clean faces. Among spectators only two values were checked, water's binding among O on Ru and CO's barrier to burning among O on Rh (with 0.44 of a layer, against the measured 0.5), and the mean absolute error was 0.18 eV (20% of the mean size) in rev-vdW-DF2, 0.33 (37%) in r²SCAN+rVV10, 0.18 (21%) in optB88-vdW and 0.27 (30%) in RPBE. These are too few for a pass.", "A lower arrangement may exist. A fragment that is no step's reactant has seldom had such a start.", "Of 161 random states and tops on covered faces, a search twice as long from another seed found one lower by over 0.1 eV for 29 (18%), by 1.12 eV at most, and only a higher one for 25. It found one for 1 of the 2 that had none.", "In 14 random cases with no spin in the narrower cells, VASP's r²SCAN+rVV10 gave the saddles' heights over their two ends within 0.008 eV of this program's on average (1.0% of their mean size), and 0.04 eV at worst."], "outcome": "On the lowest proposed path DFT couldn't converge this step's saddle, so the barrier is only an estimate, which may be too high or too low. The top is no stationary point: DFT relaxed it with its reacting coordinates held where PET-MAD's path was highest, and with springs on any other bond within the adsorbate that was about to part. Its distances from the slab were held too, as a first relaxation slid away from that point or was otherwise unsound. ", "in_rev-vdW-DF2": {"apart": {"Si2Cl6*": "no bond to the slab"}, "at_the_top": {"bonds_to_the_slab_Å": {"Si5–Si(l)": [2.34], "Cl8–Si(l)": [2.65]}, "own_bonds_Å": {"Cl1–Si2": 2.2, "Si2–Cl3": 2.09, "Si2–Cl4": 2.13, "Si5–Cl6": 2.05, "Si5–Cl7": 2.06, "Si5–Cl8": 2.16}, "bader_charge_e": -0.8, "bader_charges_e": {"Cl1": -0.71, "Si2": 1.68, "Cl3": -0.72, "Cl4": -0.73, "Si5": 1.84, "Cl6": -0.71, "Cl7": -0.74, "Cl8": -0.71}, "work_function_eV": {"the_layer_alone": 4.72, "with_it": 5.53}, "wavenumbers_cm-1": "71i 13i 14 33 39 42 58 65 82 92 106 112 130 159 164 183 210 267 333 367 430 483 512 559"}}, "notes": ["Si2Cl6* is taken as it lands from the gas, with no full bond from its Si to the slab. A form with one may be much lower, and may be the one in which it lands on another face.", "The clean face's top is no saddle.", "The two faces' tops are bound in unlike ways, so their difference includes a change of path.", "In RPBE the reactant lies above the free molecule at this structure, so barriers and rates from that state mean little there."], "run_times": ["a search for a fragment's layers with the learned potential PET-MAD (132 atoms): 5,184 s on 16 vCPUs (AMD EPYC).", "anneals by molecular dynamics, and relaxations with a learned potential, and not DFT (108 atoms): 85 s on one shared H100.", "relaxations with a learned potential, and not DFT (108 atoms): 2 s on one shared H100.", "rev-vdW-DF2 relaxation of a slab in our DFT code, 5 runs (108 atoms): 117 to 258 s each on 16 vCPUs (AMD EPYC, Intel Xeon).", "rev-vdW-DF2 single point on a slab in our DFT code, with a search for lower electronic states, 4 runs (108 to 116 atoms): 28 to 1,047 s each on 16 vCPUs (AMD EPYC, Intel Xeon).", "a search for a fragment's poses with the learned potential PET-MAD (116 atoms): 704 s on 16 vCPUs (Intel Xeon).", "a search for a step's saddles with the learned potential PET-MAD (116 atoms): 4,294 s on 16 vCPUs (AMD EPYC).", "rev-vdW-DF2 search for a saddle and its ends in our DFT code, with the learned potential PET-MAD choosing the steps (116 atoms): 4,975 s on 16 vCPUs (AMD EPYC).", "r²SCAN+rVV10 single point on a slab in our DFT code, with a search for lower electronic states, 2 runs (108 to 116 atoms): 169 to 358 s each on 16 vCPUs (AMD EPYC, Intel Xeon).", "optB88-vdW single point on a slab in our DFT code, with a search for lower electronic states, 2 runs (108 to 116 atoms): 82 to 108 s each on 16 vCPUs (Intel Xeon).", "RPBE single point on a slab in our DFT code, with a search for lower electronic states, 2 runs (108 to 116 atoms): 29 to 59 s each on 16 vCPUs (AMD EPYC, Intel Xeon).", "rev-vdW-DF2 relaxation of a held top in our DFT code, with the learned potential PET-MAD choosing the steps (116 atoms): 222 s on 16 vCPUs (Intel Xeon).", "rev-vdW-DF2 force constants of an adsorbate by finite differences in our DFT code, 2 runs (116 atoms): 639 to 1,079 s each on 16 vCPUs (AMD EPYC, Intel Xeon)."]}